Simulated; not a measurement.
{"series": "AlH(CH3)2Cl* + NiCl* → Al(CH3)2Cl* + NiHCl*, on the clean faces of conductors", "what_changes": "the face", "about": "These values are gathered from the members' own records, and the series may have further members that aren't given here. A pair of members is compared in the methods that have both. The methods disagree on it if two put it in opposite orders, each by more than any stated margin, and it's otherwise too close to tell if one is within that margin. Signs are counted likewise. A percentage is null where the mean size is within the margin. Agreement between methods doesn't show that they're right.", "quantities": [{"quantity": "the reaction's energy, in eV", "methods_and_checks": ["Plane-wave PAW DFT. rev-vdW-DF2 made the structures and vibrations, from starts that learned potentials proposed, and r²SCAN+rVV10, optB88-vdW and RPBE are single points on those structures. optB88-vdW is close kin to rev-vdW-DF2, so their agreement shows little, and RPBE has no dispersion, so it binds large fragments too weakly. A star marks what is adsorbed. Each fragment is alone in its cell on a clean face, where a film that grows is crowded and rough. Energies are electronic, with no zero-point energy unless they say so. Against 9 binding energies of H, O and small molecules on Ru, Rh and Ir, derived from measurements, the mean absolute error was 0.33 eV (29% of the mean size) in rev-vdW-DF2, 0.49 (43%) in r²SCAN+rVV10, 0.33 (29%) in optB88-vdW and 0.29 (25%) in RPBE. In rev-vdW-DF2, all of them were too strong. RPBE's error is mostly that of NH₃ and two alkanes, which it binds too weakly or not at all. In rev-vdW-DF2, 7 differences between them of over 0.2 eV (0.61 on average) were 25% off, and 100% had the right sign. So rev-vdW-DF2 missed our pass mark (0.2 eV and 25%, with differences under 50% off and 85% right in sign). Trends between faces are barely tested. No measured case had a halogen, a precursor or a large ligand, or was on Mo or a compound. In all 26 whole reactions that were checked against tabulated enthalpies (of metal halides, carbonyls and RuO₄), all four methods put the way from the gaseous precursor to the film too far uphill, by a mean 1.6 to 1.9 eV a molecule (47% to 57% of the mean size). Their spread doesn't show this error, and how it's shared among the steps is unknown."], "members": [{"member": "NiAl(100)", "rev-vdW-DF2": -0.27, "r²SCAN+rVV10": -0.4, "optB88-vdW": -0.25, "RPBE": -0.3}, {"member": "NiAl(110)", "rev-vdW-DF2": -0.82, "r²SCAN+rVV10": -1.02, "optB88-vdW": -0.68, "RPBE": -0.61}, {"member": "Ni₂Al₃(10-11)", "rev-vdW-DF2": -0.01, "r²SCAN+rVV10": -0.09, "optB88-vdW": 0.06, "RPBE": 0.13}], "agreement": {"margin": 0.05, "all methods but RPBE": {"on_each_member's_sign": {"agree": 2, "disagree": 1}, "on_each_pair's_order": {"agree": 3, "disagree": 0}}, "all methods": {"on_each_member's_sign": {"agree": 2, "disagree": 1}, "on_each_pair's_order": {"agree": 3, "disagree": 0}}, "r²SCAN+rVV10 against rev-vdW-DF2": {"on_each_member's_sign": {"agree": 2, "disagree": 0, "too_close_to_tell": 1}, "on_each_pair's_order": {"agree": 3, "disagree": 0}, "mean_difference": -0.137, "mean_absolute_difference_as_percent_of_the_mean_size": 37.3, "mean_absolute_difference_in_changes_between_members_as_percent_of_their_mean_size": 14.8}, "optB88-vdW against rev-vdW-DF2": {"on_each_member's_sign": {"agree": 2, "disagree": 0, "too_close_to_tell": 1}, "on_each_pair's_order": {"agree": 3, "disagree": 0}, "mean_difference": 0.0767, "mean_absolute_difference_as_percent_of_the_mean_size": 20.9, "mean_absolute_difference_in_changes_between_members_as_percent_of_their_mean_size": 14.8}, "RPBE against rev-vdW-DF2": {"on_each_member's_sign": {"agree": 2, "disagree": 0, "too_close_to_tell": 1}, "on_each_pair's_order": {"agree": 3, "disagree": 0}, "mean_difference": 0.107, "mean_absolute_difference_as_percent_of_the_mean_size": 34.5, "mean_absolute_difference_in_changes_between_members_as_percent_of_their_mean_size": 29.6}}}, {"quantity": "the barrier, as the rise from the reactants to the highest of them, the top and the products, in eV", "methods_and_checks": ["Plane-wave PAW DFT. rev-vdW-DF2 made the structures and vibrations, from starts that learned potentials proposed, and r²SCAN+rVV10, optB88-vdW and RPBE are single points on those structures. optB88-vdW is close kin to rev-vdW-DF2, so their agreement shows little, and RPBE has no dispersion, so it binds large fragments too weakly. A star marks what is adsorbed. Each fragment is alone in its cell on a clean face, where a film that grows is crowded and rough. Energies are electronic, with no zero-point energy unless they say so. Against 15 barriers of small molecules on Ru, Rh, Ir and NiAl, derived from measurements (three are those of functionals that match molecular beams, one of them RPBE), the mean absolute error was 0.41 eV (46% of the mean size) in rev-vdW-DF2, 0.50 (55%) in r²SCAN+rVV10, 0.35 (39%) in optB88-vdW and 0.16 (18%) in RPBE. On average rev-vdW-DF2 put the 7 from the gas 0.56 eV (77%) too low, the 5 splittings on the surface 0.29 eV (31%) too low and the 3 recombinations 0.28 eV (22%) too high. In rev-vdW-DF2, 29 differences between them of over 0.2 eV (0.87 on average) were 58% off, and 86% had the right sign. So rev-vdW-DF2 missed our pass mark (0.2 eV and 25%, with differences under 50% off and 85% right in sign). RPBE met it. Trends between faces are barely tested. No measured case had a halogen, a precursor or a large ligand, or was on Mo or a silicide. In all 26 whole reactions that were checked against tabulated enthalpies (of metal halides, carbonyls and RuO₄), all four methods put the way from the gaseous precursor to the film too far uphill, by a mean 1.6 to 1.9 eV a molecule (47% to 57% of the mean size). Their spread doesn't show this error, and how it's shared among the steps is unknown."], "members": [{"member": "NiAl(100)", "note": "Further bonds part past its top. ", "rev-vdW-DF2": 0.77, "r²SCAN+rVV10": 0.81, "optB88-vdW": 0.72, "RPBE": 0.68}, {"member": "NiAl(110)", "note": "On the lowest proposed path DFT couldn't converge this step's saddle, so the barrier is only an estimate, which may be too high or too low.", "rev-vdW-DF2": 0.07, "r²SCAN+rVV10": 0.0, "optB88-vdW": 0.16, "RPBE": 0.35}, {"member": "Ni₂Al₃(10-11)", "note": "In DFT a rough band between a minimum of the reactants and one of the products showed no saddle above both, so the top is the highest minimum on it.", "rev-vdW-DF2": 0.36, "r²SCAN+rVV10": 0.3, "optB88-vdW": 0.37, "RPBE": 0.54}], "agreement": {"margin": 0.05, "all methods but RPBE": {"on_each_member's_sign": {"agree": 2, "disagree": 0, "too_close_to_tell": 1}, "on_each_pair's_order": {"agree": 3, "disagree": 0}}, "all methods": {"on_each_member's_sign": {"agree": 2, "disagree": 0, "too_close_to_tell": 1}, "on_each_pair's_order": {"agree": 3, "disagree": 0}}, "r²SCAN+rVV10 against rev-vdW-DF2": {"on_each_member's_sign": {"agree": 2, "disagree": 0, "too_close_to_tell": 1}, "on_each_pair's_order": {"agree": 3, "disagree": 0}, "mean_difference": -0.03, "mean_absolute_difference_as_percent_of_the_mean_size": 14.2, "mean_absolute_difference_in_changes_between_members_as_percent_of_their_mean_size": 15.7}, "optB88-vdW against rev-vdW-DF2": {"on_each_member's_sign": {"agree": 3, "disagree": 0}, "on_each_pair's_order": {"agree": 3, "disagree": 0}, "mean_difference": 0.0167, "mean_absolute_difference_as_percent_of_the_mean_size": 12.5, "mean_absolute_difference_in_changes_between_members_as_percent_of_their_mean_size": 20.0}, "RPBE against rev-vdW-DF2": {"on_each_member's_sign": {"agree": 3, "disagree": 0}, "on_each_pair's_order": {"agree": 3, "disagree": 0}, "mean_difference": 0.123, "mean_absolute_difference_as_percent_of_the_mean_size": 45.8, "mean_absolute_difference_in_changes_between_members_as_percent_of_their_mean_size": 52.9}}}]}